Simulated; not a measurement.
{"formula": "MgGeBr4", "space_group": "R-3m", "property": "effective masses", "method": {"name": "r²SCAN+rVV10 without spin–orbit coupling or phonons, as the bare bands' conductivity masses, averaged over each edge's carriers at 300 K", "program": "The DFT code and BoltzTraP2 26.3.1", "known_error": "In our tests against HSE06 with spin–orbit coupling, r²SCAN's mean masses were 8% off for the electrons of 12 semiconductors and 13% off for the holes of nine, which were mostly too light."}, "notes": ["A carrier's mass is the harmonic mean over directions.", "The distance to the next band is the least at one k-point, among the states within 0.1 eV of the edge.", "Coordinates of k are in the reciprocal axes of the conventional cell.", "The remaining notes are on the crystal's structure and ground state.", "The gap of a halide in r²SCAN+rVV10 is typically 25 to 35% too narrow, by our tests."], "structure": {"cell": {"a": 3.899, "c": 37.992}, "sites": [["Mg", "3a", 0, 0, 0], ["Ge", "3b", 0, 0, 0.5], ["Br", "6c", 0, 0, 0.2103], ["Br", "6c", 0, 0, 0.3721]], "relaxed_in": "r²SCAN+rVV10", "starting_structure": "a calculated one, made by putting other elements into a structure from the Materials Project or the Crystallography Open Database and relaxing it with the learned potential PET-OMat"}, "values": {"electron_mass_mₑ": 0.43, "electron_masses_by_direction_mₑ": {"in the ab plane": 0.3, "along c": 3.0}, "electron_density_of_states_mass_mₑ": 0.55, "effective_density_of_conduction_states_at_300_K_per_cm3": 1e+19, "conduction_bottom_at": "zone-boundary point k = (0, 0, 1.5)", "distance_to_the_next_conduction_band_eV": 0.92, "hole_mass_mₑ": 1.9, "hole_masses_by_direction_mₑ": {"in the ab plane": 1.3, "along c": 13}, "hole_density_of_states_mass_mₑ": 7.4, "effective_density_of_valence_states_at_300_K_per_cm3": 5.1e+20, "valence_top_at": "near k = (0.09, 0.09, 1.37)", "distance_to_the_next_valence_band_eV": 1.17}, "ground_state": {"method": "r²SCAN+rVV10", "program": "dft", "energy_above_hull_meV_per_atom": 13, "magnetic_order": "none"}, "run_times": {"this_property": ["r²SCAN+rVV10 single point with band energies, 3 runs (6 atoms, 64 k-points): from 5 s (bands at 1 k-point) to 10 s (bands at 50 k-points) on 4 vCPUs (Intel Xeon), summing to 24 s.", "r²SCAN+rVV10 single point with band energies, 4 runs (6 atoms, 64 k-points): from 5 s (bands at 224 k-points) to 11 s (bands at 254 k-points) on 16 vCPUs (Intel Xeon), summing to 29 s.", "BoltzTraP2, band interpolation and Boltzmann transport (6 atoms, 2 bands, 537 irreducible k-points): 19 s on 4 vCPUs (Intel Xeon).", "Together these used 11 vCPU-minutes."]}}